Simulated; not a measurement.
{"formula": "Cs2HfS3", "space_group": "Cmcm", "property": "lattice thermal conductivity", "of": {"temperature_K": 300}, "method": {"name": "the phonons' Boltzmann equation with three-phonon, four-phonon and isotope scattering, and wave-like tunnelling between branches, on forces from r²SCAN+rVV10", "program": "The DFT code, phono3py 4.13 and FourPhonon 1.3, with our own scripts for the force constants", "known_error": "In our test of r²SCAN near 300 K on 7 crystals with such strongly damped phonons, it was typically a factor of 1.4 from the measured value, and mostly too low."}, "notes": ["The crystal is taken as perfectly ordered, and any mixing of its elements on one kind of site, as in a solid solution, would usually lower the conductivity, and greatly if their masses differ widely.", "The conductivity is a mean over directions, for the perfect lattice as it is at 0 K, whether or not that survives to this temperature.", "The force constants were fitted to the forces in 118 randomly displaced supercells, with Born charges found by perturbation theory with r²SCAN.", "The strongest bonds set the cubic forces' share, which says little of a loosely held atom.", "The carriers' medians are weighted by the heat that each mode carries, and that of the free path needn't be the product of the other two. These medians follow whichever modes still carry the heat, so more scattering can raise them.", "The carriers' speed along a direction is only its part that way, and the figures that name no direction are of the mean.", "Branches are counted from the lowest at each wavevector.", "The phonons' mesh has 770 wavevectors, and a listed mode's share of the heat is that of all its equivalent wavevectors together. The modes nearest Γ also stand for the longer waves that the mesh misses, so their shares, and those of the lowest frequencies, depend on the mesh. The four-phonon rates are sampled at random, so the lifetime and share of a mode that is scattered mostly that way can be far off.", "Tunnelling between branches is in the conductivity, and is left out of the shares of the heat and of the medians.", "An element's sites are numbered in the order in which the structure lists them.", "Wavevectors q are in the reciprocal axes of the conventional cell.", "The values leave out spin–orbit coupling.", "The remaining notes are on the crystal's structure and ground state.", "The gap in r²SCAN+rVV10 is typically 20 to 30% too narrow, by our tests."], "caution": "Some of these results are doubtful; see the notes after them.", "structure": {"cell": {"a": 12.655, "b": 9.142, "c": 6.794}, "sites": [["Cs", "8g", 0.1553, 0.1596, 0.25], ["Hf", "4c", 0, 0.5805, 0.25], ["S", "4c", 0, 0.8368, 0.25], ["S", "8e", 0.3664, 0, 0]], "relaxed_in": "r²SCAN+rVV10", "starting_structure": "a calculated one, made by putting other elements into a structure from the Materials Project or the Crystallography Open Database and relaxing it with the learned potential PET-OMat"}, "values": {"conductivity_W_per_m_K": 0.76, "conductivity_by_axis_W_per_m_K": {"a": 0.46, "b": 0.55, "c": 1.3}, "isotopically_pure_conductivity_W_per_m_K": 0.77, "conductivity_in_100_nm_grains_W_per_m_K": 0.66, "conductivity_by_axis_within_one_100_nm_grain_W_per_m_K": {"a": 0.37, "b": 0.48, "c": 1.1}, "frequency_below_which_heat_is_carried_in_100_nm_grains_cm-1": {"50%": 63, "90%": 304}, "percent_of_heat_by_the_lowest_three_branches_in_100_nm_grains": 39, "lattice_thermal_diffusivity_mm2_per_s": 0.64, "isochoric_heat_capacity_MJ_per_m3_K": 1.19, "heat_carriers": {"median_free_path_nm": 4.4, "median_speed_km_per_s": 1.8, "median_lifetime_ps": 1.9, "percent_of_heat_capacity_that_carries_half_the_heat": 2.2}, "heat_carriers_along_the_best_direction": {"median_speed_km_per_s": 1.9, "median_lifetime_ps": 0.91, "percent_of_heat_capacity_that_carries_half_the_heat": 1.6}, "heat_carriers_along_the_worst_direction": {"median_speed_km_per_s": 1.2, "median_lifetime_ps": 7.4, "percent_of_heat_capacity_that_carries_half_the_heat": 0.27}, "frequency_below_which_heat_is_carried_cm-1": {"50%": 47, "90%": 298}, "percent_of_heat_by_frequency_cm-1": {"0 to 50": 51, "50 to 100": 8, "100 to 150": 6, "150 to 200": 2, "200 to 250": 5, "250 to 300": 18, "300 to 350": 7, "over 350": 2}, "percent_of_heat_by_branch": {"1": 11, "2": 17, "3": 18, "4": 1, "5": 1, "6": 1, "7 to 36": 50}, "modes_that_carry_the_most_heat": [{"branch": 3, "at": "q = (0, 0, 1/11)", "equivalent_wavevectors": 2, "frequency_cm-1": 17, "speed_km_per_s": 3.6, "lifetime_ps": 34, "percent_of_heat": 2.9}, {"branch": 3, "at": "q = (1/5, 0, 0)", "equivalent_wavevectors": 2, "frequency_cm-1": 16, "speed_km_per_s": 2.9, "lifetime_ps": 32, "percent_of_heat": 2.3}, {"branch": 2, "at": "q = (1/5, 0, 1/11)", "equivalent_wavevectors": 4, "frequency_cm-1": 14, "speed_km_per_s": 2.0, "lifetime_ps": 44, "percent_of_heat": 2.3}, {"branch": 3, "at": "q = (0, 1/7, 1/11)", "equivalent_wavevectors": 4, "frequency_cm-1": 23, "speed_km_per_s": 3.3, "lifetime_ps": 13, "percent_of_heat": 1.9}, {"branch": 3, "at": "q = (1/5, 1/7, 0)", "equivalent_wavevectors": 4, "frequency_cm-1": 22, "speed_km_per_s": 2.8, "lifetime_ps": 16, "percent_of_heat": 1.8}, {"branch": 2, "at": "q = (1/5, 1/7, 1/11)", "equivalent_wavevectors": 8, "frequency_cm-1": 17, "speed_km_per_s": 1.8, "lifetime_ps": 22, "percent_of_heat": 1.8}, {"branch": 3, "at": "q = (0, 1/7, 0)", "equivalent_wavevectors": 2, "frequency_cm-1": 17, "speed_km_per_s": 3.2, "lifetime_ps": 20, "percent_of_heat": 1.8}, {"branch": 1, "at": "q = (1/5, 0, 0)", "equivalent_wavevectors": 2, "frequency_cm-1": 7, "speed_km_per_s": 1.3, "lifetime_ps": 83, "percent_of_heat": 1.3}], "heat_capacity_weighted_anharmonic_linewidth_percent_of_frequency": 5.5, "cubic_forces_at_classical_thermal_displacements_percent_of_harmonic": 20, "four_phonon_percent_of_heat_carrying_phonons_scattering": 19, "tunnelling_percent_of_conductivity": 15}, "ground_state": {"method": "r²SCAN+rVV10", "program": "dft", "energy_above_hull_meV_per_atom": 0, "magnetic_order": "none"}, "notes_on_the_results": {"notes": ["The conductivity would be 23% higher without four-phonon scattering, and 1% lower in the relaxation-time approximation.", "Our own correction for the longest sound waves, which phono3py's mesh samples poorly, gives 8% of the conductivity.", "The grains' walls are taken to scatter every phonon. The conductivity in grains includes 0.11 W/(m K) of tunnelling, which was calculated again with the walls' scattering added to the modes' widths. The values by axis within one grain include tunnelling.", "Tunnelling isn't calculated again for the mean values without four-phonon scattering and with one isotope of each element, but is held at 0.11 W/(m K).", "By the fitted force constants, the lowest optical mode at Γ is 38 cm⁻¹, moving the atoms mostly along c, with 91% of its kinetic energy on Cs; and the lowest mode of the waves that double the cell, at q = (1/2, 1/2, 0), is 20 cm⁻¹, with 61% of its kinetic energy on Cs and 35% on S (23% on S1 and 12% on S2). Under 40 cm⁻¹ the fit can be off by tens of cm⁻¹, and can hide a weak instability. A mode can be low because its atoms are heavy, so these shares needn't show which atom is held most loosely.", "At 300 K its phonons are strongly damped. Heat then also shifts their frequencies, which is left out, and can change the value by a third or more.", "A separate calculation of its harmonic spectrum, by frozen waves, found no imaginary mode at its own wavevectors."]}, "run_times": {"this_property": ["Drawing of randomly displaced supercells: 2 s on 4 vCPUs (AMD EPYC).", "r²SCAN+rVV10 single point, 53 runs: from 6 s (36 atoms, 6 k-points) to 51 s (60 atoms, 9 k-points) on 16 vCPUs, summing to 18 min.", "r²SCAN+rVV10 single point, 61 runs: from 17 s (36 atoms, 6 k-points) to 1.9 min (60 atoms, 6 k-points) on 4 vCPUs, summing to 44 min.", "r²SCAN+rVV10 single point, 8 runs: from 3 s (60 atoms, 2×2×2 k-mesh) to 4 s (60 atoms, 12 k-points) on one H100 GPU, summing to 26 s.", "r²SCAN DFPT permittivity and Born charges with their ground state (12 atoms, 36 k-points, 5×5×5 k-mesh for the density and further k-points of its own for the field's response): 3.1 min on 4 vCPUs (Intel Xeon 6975P-C).", "phono3py and FourPhonon, phonon Boltzmann transport with three-phonon scattering and randomly sampled four-phonon processes, after a fit of force constants to given forces (12 atoms, 770 three-phonon q-points): 4.1 min on 16 vCPUs (AMD EPYC).", "Together these used 9.0 vCPU-hours and 26 s of an H100."]}}